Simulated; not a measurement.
{"formula": "YNbO2(TeO3)2", "space_group": "Cmce", "property": "relaxed structure and formation energy", "method": {"name": "r²SCAN", "program": "dft", "known_error": "On oxides and halides in our tests, it missed measured formation enthalpies by 0.07 eV per atom and volumes by 1% on average. Its competing phases and elements may have used any of our builds. Put on one zero, their energies agreed within 0.13 meV per atom in nine of ten, but about one magnetic run in fifty ended in another state."}, "notes": ["The values with spin–orbit coupling rest on a further run, with no atom moved. All the others leave it out.", "The hull is built from a list of measured and predicted phases of these elements, in the same method. Most of those were relaxed by a learned potential and then loosely by DFT, which in a few left the potential's cell as it was.", "In our tests the cohesive energies of 22 transition metals missed by 0.4 eV per atom on average, and a compound carries its elements' errors in proportion.", "A label such as Te1 counts that element's sites, in the structure's order.", "Our list of phases has no other structure of this formula, so none was compared.", "The gap in r²SCAN is typically 20 to 30% too narrow, by our tests."], "caution": "Some of these results are doubtful; see the notes after them.", "structure": {"cell": {"a": 7.616, "b": 8.015, "c": 21.968}, "sites": [["Y", "8d", 0.2476, 0, 0], ["Nb", "8e", 0.25, 0.0043, 0.25], ["Te", "8f", 0, 0.1781, 0.1307], ["Te", "8f", 0, 0.1922, 0.3936], ["O", "8e", 0.25, 0.2793, 0.25], ["O", "8f", 0, 0.0153, 0.5645], ["O", "8f", 0, 0.0289, 0.2703], ["O", "8f", 0, 0.0707, 0.0555], ["O", "16g", 0.1858, 0.0403, 0.1605], ["O", "16g", 0.1902, 0.2424, 0.9432]], "relaxed_in": "r²SCAN", "before_relaxation": {"source": "a calculated one from the Materials Project", "space_group": "Cmce", "cell": {"a": 7.716, "b": 8.141, "c": 22.26}, "sites": [["Y", "8d", 0.2469, 0, 0], ["Nb", "8e", 0.25, 0.0034, 0.25], ["Te", "8f", 0, 0.1768, 0.1304], ["Te", "8f", 0, 0.1912, 0.3941], ["O", "8e", 0.25, 0.2789, 0.25], ["O", "8f", 0, 0.0154, 0.5644], ["O", "8f", 0, 0.0262, 0.271], ["O", "8f", 0, 0.0704, 0.0553], ["O", "16g", 0.1852, 0.0403, 0.1607], ["O", "16g", 0.1903, 0.2427, 0.9433]]}}, "values": {"formation_energy_eV_per_atom": -2.274, "energy_above_hull_meV_per_atom": 0, "cohesive_energy_eV_per_atom": 5.43, "band_gap_eV": 2.98, "gap_is_direct": false, "least_direct_gap_eV": 3.04, "density_g_per_cm3": 5.6, "volume_Å3_per_atom": 13.97, "magnetic_order": "none", "formation_energy_with_spin_orbit_eV_per_atom": -2.265, "band_gap_with_spin_orbit_eV": 2.97, "least_direct_gap_with_spin_orbit_eV": 3.03, "dimensions_of_bonding": 3, "is_polar": false, "nearest_neighbours_Å": {"Nb–O": 1.8, "Te–O": 1.86, "Y–O": 2.32}, "neighbours": {"Y": "8 O at 2.32 to 2.46 Å", "Nb": "6 O at 1.80 to 2.20 Å [NbO₆ octahedron, uneven bonds, angles 82 to 98°]", "Te1 and Te2": "3 O at 1.86 to 1.91 Å [TeO₃ trigonal pyramid]", "O1": "2 Nb at 1.80 and 2.20 Å (180° apart)", "O2, O4 and O6": "1 Te at 1.86 to 1.90 Å and 2 Y at 2.32 to 2.46 Å", "O3": "2 Nb at 1.97 Å (151° apart)", "O5": "1 Te at 1.91 Å and 1 Nb at 2.05 Å (Te–O–Nb 126°)"}, "shortest_distances_of_other_pairs_Å": {"Y–Y": 3.77, "Nb–Nb": 3.81}, "lowest_mixture_of_other_formulas": [{"formula": "TeO2", "space_group": "P4_32_12", "share_of_atoms": 0.5, "formation_energy_eV_per_atom": -1.056, "structure_is_from": "the Materials Project"}, {"formula": "YNbO4", "space_group": "C2/c", "share_of_atoms": 0.5, "formation_energy_eV_per_atom": -3.463, "structure_is_from": "the Materials Project"}], "energy_above_that_mixture_meV_per_atom": -15}, "notes_on_the_results": {"notes": ["A learned potential took the relaxation's first steps, and DFT finished it. Its relaxation looked for no distortion of lower symmetry, except any that an order of spins or orbitals brings. A separate calculation of its harmonic phonons, in the same method, gave an imaginary mode. That may mean that the crystal would distort at 0 K. These values are for the structure as given.", "Through its 8 O, Y shares edges with 4 Y and 2 Te, and corners with 4 Te. Through its 6 O, Nb shares corners with 4 Nb (Nb–O–Nb 151 to 180°) and 2 Te. Through its 3 O, Te1 shares corners with 2 Y and 2 Nb. Through its 3 O, Te2 shares edges with 2 Y, and corners with 2 Y.", "The formation energy is relative to hcp Y (ferromagnetic in r²SCAN, unlike the real metal; the moments lower that metal by about 40 meV per Y atom), bcc Nb, trigonal Te and O₂ molecules.", "The relaxed crystal is itself among the listed phases, one from the Materials Project, and the Materials Project or the COD lists a sample in its space group.", "No moments survive from a start with parallel spins.", "The band gap is indirect, from Γ to the zone-boundary point k = (0, 1, 0). The least direct gap lies at Γ. Here k is in the reciprocal axes of the conventional cell."]}, "run_times": {"relaxation_and_ground_state": ["The learned potential PET-MAD, first guess at the structure, which DFT may not use (48 atoms): 12 s on 4 vCPUs (AMD EPYC).", "r²SCAN single point, 2 runs (48 atoms): 16 s (16 k-points, spin-polarised) and 23 s (64 k-points) on 16 vCPUs (AMD EPYC).", "r²SCAN single point (48 atoms, 15 k-points): 31 s on 4 vCPUs (AMD EPYC).", "r²SCAN relaxation (48 atoms, 16 k-points, 7 steps): 21 s on 16 vCPUs (AMD EPYC).", "r²SCAN single point with band energies, 2 runs (48 atoms, 16 k-points): 18 s (bands at 18 k-points) and 32 s (bands at 48 k-points) on 16 vCPUs (AMD EPYC).", "r²SCAN+SOC single point with band energies (48 atoms, 15 k-points, bands at 12 k-points): 45 s on 16 vCPUs (AMD EPYC).", "Together these used 44 vCPU-minutes."]}}